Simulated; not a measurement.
{"material": "amorphous SiO₂/largely crystalline HfO₂ with an oxide layer of 50% W and 50% Yb, at 10.9×10¹⁴ cations/cm²", "family": "thinner and thicker dipole layers between amorphous silica and largely crystalline hafnia", "design": {"dopant": "Yb", "codopant": "W", "share": 50, "cations": 12}, "added_cations_1e14_per_cm2": {"W": 5.44, "Yb": 5.44}, "method": "Learned potentials made this structure. NEP89 quenched the two films, and PET-MAD relaxed them, and then, with every mass set to 25 u, melted the middle of the stack at 5000 K, held it at 3200 K for 4.5 ps, cooled it to 1400 K in 9 ps and then to 100 K, and relaxed it. r²SCAN in VASP at 420 eV (PAW, Γ point, dipole correction) then relaxed it for up to 12 steps, towards 0.12 eV/Å. Atoms tagged 0 stayed where the potentials put them, and those tagged 2 moved as one body. A threshold shift is the vacuum step of a blank, which is the same stack with a layer of HfO₂, less this stack's. The learned potential is poor for open 4f shells, so it melted Lu in place of Yb, and only the DFT relaxation tells the two apart. There Yb is trivalent, with its 4f electrons held in the core, so their levels are left out of the gap. Our DFT code has no PAW file of Eu, Gd or Yb with 4f in the core, so VASP calculated these cells. The undoped ones are our DFT code's. The blank's layer has as many cations as this one. What HSE06 adds to the blank is taken from a blank with eight. No cell was tested for whether bonds still join the silica to the hafnia.", "check_against_measurements": "At this dose the method failed its check. With La, Al and Y, mean shifts from the blank were 0.37 V off, where predicting no shift gives 0.29, though the three came out in the measured order. From the stack with no layer, which wasn't the check's zero, they were 0.20 V off. The measured values were interpolated or scaled from other doses, and the other elements and quantities are unchecked at this one. No measured shift was compared for W. No measured shift was compared for Yb.", "limits": "There is no silicon channel, gate metal or fixed charge, and the layer was put at the interface by hand. The potentials have no explicit long-range electrostatics. PET-MAD's energies favour large dipoles more than r²SCAN's do, so it probably exaggerates differences between layers. The slab's free faces can set its gap. The melt's height is fixed by an assumed volume for each oxide, which the added thickness mostly repeats.", "note": "This is one small glass. Its step scatters from glass to glass by 0.6 to 1.2 V, depending on the layer, so only the mean of many is a prediction. A state's shares are of its weight inside VASP's PAW spheres, and another division would give other shares.", "zero_of_the_shifts": "The blank only adds HfO₂ to HfO₂, which should shift nothing, yet its vacuum step lies 0.41 ± 0.05 V from that of the stack with no layer, for an unknown cause. So the zero of these shifts is unsure by about that much, and those from the blank were mostly more negative than the measured ones. This layer's mean shift is negative from the blank and positive from the stack with no layer, so the calculation doesn't show which way it moves a threshold.", "threshold_shift_of_all_cells_V": {"mean": -0.281, "standard_error": 0.092, "cells": 128, "mean_from_the_stack_with_no_layer": 0.129}, "r2SCAN": {"vacuum_step_hafnia_less_silica_eV": -1.514, "slab_gap_eV": 3.294, "highest_filled_state_shares": {"O": 0.91, "Si": 0.0, "Hf": 0.08, "Yb": 0.0, "W": 0.0}, "lowest_empty_state_shares": {"O": 0.23, "Si": 0.0, "Hf": 0.04, "Yb": 0.05, "W": 0.69}, "threshold_shift_V": -0.809, "largest_force_left_eV_per_angstrom": 0.214, "dopants": {"W": {"effective_coordination_number": 4.62, "oxygen_bond_angstrom": 1.839, "share_of_its_oxygens_on_Si": 0.1, "share_of_its_oxygens_on_Hf": 0.45}, "Yb": {"effective_coordination_number": 5.55, "oxygen_bond_angstrom": 2.219, "share_of_its_oxygens_on_Si": 0.19, "share_of_its_oxygens_on_Hf": 0.44}}, "Si_O_Si_bridges": 44, "oxygens_on_one_Si": 8, "O_O_bonds": 0}, "structure_from_the_learned_potentials": {"cell_angstrom": [10.5, 10.5, 32.0], "elements": "O O O O O Si Si O Si Si Si Si O O O O O O Si O O O Si O Si Si O Si Si O O O O O O Si O O O O Si O O O O Si Si Si O O O Si Si Si O O O O O O O Si O O O Si O O Si Si O O Hf Hf O Hf Hf O Hf O O O O O Hf O O O O Hf O O Hf Hf Hf Hf Hf O Hf O O Hf Hf O O O O O O O O Hf O O Hf O Hf O O O O O Hf O O Hf O O O O O Hf O O O O Hf O Hf O O O Hf O O O O O O Yb O O O O O W W O O O O W O O W O W Yb Yb Yb O W Yb O O O O O O O O O Yb", "tags": "111000101010110100111100010011000101110011101011010100111101110001110000212121122211121111122121111122212111222222222221211111122122211121121222111111111111111111111111111111111111111", "positions_angstrom": [[7.566, 0.42, 10.31], [1.782, 10.288, 11.057], [7.916, 3.753, 18.132], [3.056, 2.138, 5.486], [9.836, 2.84, 7.778], [6.588, 8.017, 8.735], [9.544, 8.264, 14.305], [6.633, 6.939, 7.531], [3.148, 9.912, 10.243], [5.746, 5.693, 7.043], [9.863, 5.394, 9.913], [9.728, 3.36, 6.224], [9.75, 9.352, 10.41], [3.924, 3.505, 10.619], [7.892, 8.933, 8.58], [9.767, 8.518, 18.063], [4.562, 0.267, 6.653], [6.863, 2.815, 7.718], [7.135, 5.925, 10.78], [5.262, 3.814, 15.963], [5.846, 5.051, 11.165], [6.581, 7.325, 10.184], [1.737, 2.535, 6.319], [1.404, 1.349, 7.395], [3.181, 6.99, 6.898], [10.496, 8.132, 11.203], [0.522, 5.616, 8.728], [4.098, 9.515, 7.52], [7.391, 10.214, 15.44], [4.35, 7.145, 14.305], [2.936, 9.624, 8.671], [5.341, 8.984, 8.409], [10.031, 4.957, 6.349], [2.664, 1.928, 11.997], [1.696, 6.51, 6.497], [1.302, 1.327, 11.297], [4.113, 0.716, 10.252], [7.341, 6.767, 20.87], [3.284, 7.019, 8.533], [5.412, 4.876, 8.404], [4.103, 2.004, 11.22], [0.744, 1.727, 9.815], [0.096, 1.855, 12.242], [1.871, 3.975, 7.088], [9.812, 6.722, 10.82], [6.883, 3.196, 6.124], [2.964, 7.271, 10.155], [4.302, 4.796, 11.573], [3.531, 8.483, 6.397], [8.171, 2.611, 11.504], [0.426, 2.668, 5.363], [9.657, 3.162, 11.919], [5.512, 3.273, 8.519], [0.095, 1.511, 8.351], [10.182, 8.446, 12.778], [8.207, 5.251, 9.716], [3.835, 8.535, 10.752], [1.464, 7.778, 10.551], [6.562, 4.777, 5.994], [5.585, 1.76, 12.04], [6.634, 0.772, 14.554], [8.668, 10.044, 9.43], [9.449, 0.382, 8.253], [4.343, 6.039, 6.318], [8.344, 2.953, 5.516], [6.929, 1.785, 10.929], [6.02, 2.562, 9.866], [7.802, 6.14, 12.257], [0.892, 5.282, 7.189], [4.426, 1.811, 6.276], [4.299, 2.592, 7.7], [5.72, 2.302, 5.428], [7.491, 1.797, 26.206], [0.665, 2.931, 22.527], [2.238, 0.654, 26.626], [0.614, 8.166, 22.479], [3.99, 1.804, 26.206], [0.68, 6.82, 20.777], [7.508, 8.068, 22.509], [2.235, 5.908, 26.634], [0.488, 3.057, 24.627], [9.238, 8.347, 26.575], [2.372, 6.965, 22.614], [2.786, 8.12, 18.423], [3.889, 2.904, 22.558], [5.743, 0.654, 26.629], [2.318, 1.837, 22.275], [9.281, 6.889, 22.601], [4.314, 9.57, 20.816], [7.385, 2.92, 22.513], [5.504, 1.842, 22.082], [0.486, 5.583, 24.819], [3.986, 7.058, 26.204], [6.268, 4.767, 17.453], [9.239, 9.715, 25.097], [3.986, 8.347, 22.402], [5.726, 5.482, 21.284], [5.781, 4.222, 22.999], [9.236, 5.489, 21.152], [7.72, 9.291, 20.762], [9.236, 5.906, 26.637], [0.487, 1.8, 26.207], [5.739, 9.718, 25.101], [6.034, 0.546, 19.196], [5.738, 5.91, 26.633], [4.045, 6.847, 20.688], [3.823, 9.056, 16.155], [2.209, 4.31, 23.015], [7.49, 0.332, 24.809], [5.737, 3.096, 26.581], [9.239, 3.092, 26.589], [2.237, 9.721, 25.097], [2.235, 8.349, 26.57], [0.487, 8.309, 24.617], [7.489, 7.054, 26.206], [0.487, 0.336, 24.811], [9.238, 4.464, 25.114], [7.497, 3.055, 24.628], [5.734, 8.35, 26.576], [3.816, 1.428, 17.551], [3.989, 8.31, 24.617], [7.476, 4.253, 21.04], [10.158, 10.24, 17.068], [5.643, 6.982, 22.674], [5.869, 9.491, 22.935], [5.998, 0.161, 21.068], [7.988, 8.906, 14.567], [7.493, 8.304, 24.619], [3.987, 5.582, 24.821], [2.23, 9.404, 22.985], [3.991, 0.336, 24.813], [5.738, 4.47, 25.111], [2.24, 3.095, 26.581], [2.491, 5.636, 19.079], [9.215, 3.918, 22.926], [0.215, 9.348, 20.868], [0.486, 7.056, 26.203], [10.276, 1.437, 21.576], [2.254, 5.514, 21.238], [9.237, 0.649, 26.627], [9.22, 9.471, 22.915], [7.49, 5.582, 24.82], [2.235, 4.468, 25.11], [3.99, 3.057, 24.624], [4.425, 6.158, 16.964], [6.435, 9.528, 16.597], [7.067, 3.842, 13.55], [3.342, 5.987, 11.057], [3.954, 4.285, 21.131], [4.686, 9.962, 18.141], [7.172, 6.498, 17.277], [3.718, 1.416, 14.71], [9.383, 0.373, 19.172], [8.729, 4.158, 15.573], [0.511, 4.291, 21.032], [2.771, 1.722, 16.157], [2.93, 8.123, 14.879], [9.342, 6.658, 14.463], [5.404, 5.255, 19.162], [7.85, 1.143, 21.664], [10.223, 2.185, 17.264], [8.114, 5.26, 13.864], [4.135, 4.378, 13.141], [2.304, 3.442, 15.992], [9.45, 3.756, 17.139], [0.158, 4.997, 17.482], [3.944, 6.79, 18.731], [5.622, 2.494, 14.215], [5.902, 7.596, 15.908], [7.823, 7.74, 18.916], [9.594, 4.18, 13.146], [9.352, 0.049, 20.903], [0.569, 6.86, 18.583], [2.32, 9.077, 13.596], [8.594, 0.418, 16.229], [10.449, 8.994, 15.438], [1.481, 0.49, 16.394], [5.441, 7.964, 18.655], [10.287, 4.043, 10.694], [1.988, 6.672, 15.409], [9.192, 6.148, 19.291], [6.771, 6.017, 14.811], [3.575, 5.041, 15.144]]}, "structure_after_r2SCAN": {"cell_angstrom": [10.5, 10.5, 32.0], "elements": "O O O O O Si Si O Si Si Si Si O O O O O O Si O O O Si O Si Si O Si Si O O O O O O Si O O O O Si O O O O Si Si Si O O O Si Si Si O O O O O O O Si O O O Si O O Si Si O O Hf Hf O Hf Hf O Hf O O O O O Hf O O O O Hf O O Hf Hf Hf Hf Hf O Hf O O Hf Hf O O O O O O O O Hf O O Hf O Hf O O O O O Hf O O Hf O O O O O Hf O O O O Hf O Hf O O O Hf O O O O O O Yb O O O O O W W O O O O W O O W O W Yb Yb Yb O W Yb O O O O O O O O O Yb", "tags": "111000101010110100111100010011000101110011101011010100111101110001110000212121122211121111122121111122212111222222222221211111122122211121121222111111111111111111111111111111111111111", "positions_angstrom": [[7.598, 0.389, 10.324], [1.821, 10.245, 11.083], [8.44, 3.924, 17.964], [3.056, 2.138, 5.486], [9.836, 2.84, 7.778], [6.588, 8.017, 8.735], [9.791, 8.312, 14.231], [6.633, 6.939, 7.531], [3.18, 9.889, 10.245], [5.746, 5.693, 7.043], [9.909, 5.381, 9.928], [9.728, 3.36, 6.224], [9.776, 9.281, 10.356], [3.969, 3.5, 10.683], [7.892, 8.933, 8.58], [10.421, 8.565, 17.938], [4.562, 0.267, 6.653], [6.863, 2.815, 7.718], [7.168, 5.977, 10.826], [5.608, 3.813, 15.926], [5.909, 5.053, 11.172], [6.586, 7.348, 10.194], [1.737, 2.535, 6.319], [1.404, 1.349, 7.395], [3.181, 6.99, 6.898], [10.591, 8.117, 11.156], [0.522, 5.616, 8.728], [4.098, 9.515, 7.52], [7.81, 10.382, 15.368], [4.72, 7.166, 14.261], [2.936, 9.624, 8.671], [5.341, 8.984, 8.409], [10.031, 4.957, 6.349], [2.684, 1.906, 11.999], [1.696, 6.51, 6.497], [1.334, 1.282, 11.299], [4.144, 0.696, 10.277], [8.094, 6.813, 20.706], [3.284, 7.019, 8.533], [5.412, 4.876, 8.404], [4.14, 1.984, 11.249], [0.767, 1.657, 9.812], [0.106, 1.808, 12.219], [1.871, 3.975, 7.088], [9.958, 6.645, 10.924], [6.883, 3.196, 6.124], [3.027, 7.248, 10.153], [4.374, 4.797, 11.613], [3.531, 8.483, 6.397], [8.214, 2.598, 11.434], [0.426, 2.668, 5.363], [9.707, 3.115, 11.819], [5.512, 3.273, 8.519], [0.095, 1.511, 8.351], [10.39, 8.517, 12.716], [8.25, 5.311, 9.773], [3.887, 8.519, 10.746], [1.528, 7.781, 10.462], [6.562, 4.777, 5.994], [5.64, 1.744, 12.044], [7.062, 0.893, 14.412], [8.688, 10.024, 9.423], [9.449, 0.382, 8.253], [4.343, 6.039, 6.318], [8.344, 2.953, 5.516], [6.952, 1.764, 10.908], [6.024, 2.537, 9.856], [7.821, 6.273, 12.302], [0.892, 5.282, 7.189], [4.426, 1.811, 6.276], [4.299, 2.592, 7.7], [5.72, 2.302, 5.428], [8.238, 1.858, 25.98], [1.408, 3.004, 22.304], [2.985, 0.714, 26.4], [1.362, 8.221, 22.249], [4.737, 1.864, 25.98], [1.408, 6.892, 20.574], [8.222, 8.119, 22.31], [2.982, 5.968, 26.408], [1.234, 3.117, 24.401], [9.985, 8.407, 26.349], [3.09, 7.03, 22.417], [3.46, 8.245, 18.355], [4.626, 2.995, 22.341], [6.489, 0.714, 26.403], [3.059, 1.936, 22.034], [10.024, 6.988, 22.389], [5.066, 9.635, 20.62], [8.115, 3.006, 22.311], [6.248, 1.923, 21.939], [1.232, 5.643, 24.593], [4.732, 7.118, 25.978], [6.859, 4.967, 17.122], [9.985, 9.775, 24.871], [4.715, 8.407, 22.202], [6.467, 5.541, 21.065], [6.521, 4.305, 22.785], [9.974, 5.563, 20.96], [8.395, 9.353, 20.599], [9.982, 5.966, 26.411], [1.234, 1.86, 25.981], [6.486, 9.779, 24.875], [6.656, 0.724, 19.091], [6.484, 5.97, 26.407], [4.75, 6.916, 20.553], [4.437, 9.203, 16.067], [2.946, 4.38, 22.798], [8.237, 0.392, 24.583], [6.484, 3.156, 26.355], [9.986, 3.152, 26.363], [2.984, 9.781, 24.871], [2.981, 8.409, 26.344], [1.234, 8.369, 24.391], [8.235, 7.115, 25.98], [1.234, 0.396, 24.585], [9.984, 4.525, 24.888], [8.244, 3.115, 24.402], [6.481, 8.41, 26.35], [4.216, 1.455, 17.564], [4.735, 8.37, 24.392], [8.213, 4.321, 20.842], [10.594, 10.301, 16.956], [6.387, 7.046, 22.46], [6.592, 9.547, 22.744], [6.739, 0.25, 20.927], [8.239, 8.965, 14.512], [8.239, 8.364, 24.393], [4.734, 5.642, 24.595], [2.977, 9.463, 22.769], [4.738, 0.396, 24.587], [6.485, 4.53, 24.885], [2.986, 3.155, 26.355], [3.184, 5.706, 18.881], [9.957, 3.994, 22.719], [0.96, 9.432, 20.657], [1.233, 7.117, 25.977], [11.027, 1.551, 21.282], [2.967, 5.586, 21.029], [9.983, 0.709, 26.401], [9.959, 9.568, 22.689], [8.237, 5.642, 24.594], [2.982, 4.528, 24.884], [4.736, 3.118, 24.398], [5.064, 6.288, 16.819], [6.906, 9.725, 16.555], [7.235, 3.907, 13.396], [3.404, 5.975, 11.069], [4.694, 4.376, 20.923], [5.266, 10.08, 18.162], [7.794, 6.73, 17.107], [4.076, 1.388, 14.693], [9.956, 0.401, 19.002], [9.113, 4.116, 15.38], [1.247, 4.368, 20.831], [3.164, 1.732, 16.166], [3.395, 8.205, 14.962], [9.533, 6.706, 14.356], [6.138, 5.42, 18.948], [8.582, 1.216, 21.526], [10.751, 2.235, 17.167], [8.341, 5.261, 13.797], [4.28, 4.401, 13.19], [2.715, 3.467, 15.989], [9.946, 3.798, 16.944], [0.657, 5.058, 17.208], [4.648, 6.908, 18.617], [5.885, 2.526, 14.191], [6.462, 7.784, 15.766], [8.532, 7.782, 18.766], [9.75, 4.245, 12.967], [10.07, 0.112, 20.761], [1.265, 6.899, 18.308], [2.633, 9.103, 13.701], [9.079, 0.559, 16.055], [10.704, 9.022, 15.337], [1.923, 0.419, 16.341], [6.112, 8.094, 18.517], [10.32, 3.954, 10.566], [2.469, 6.848, 15.79], [9.924, 6.199, 19.111], [7.062, 5.839, 15.01], [3.979, 5.107, 15.237]]}, "run_times": ["melt and quench of 2 cells with the learned potential PET-MAD, 64 runs (183 atoms): 2,363 to 5,221 s each on 4 vCPUs (AMD EPYC, Intel Xeon).", "r²SCAN relaxation in VASP, 128 runs (183 atoms): 1,918 to 6,652 s each on 16 vCPUs (AMD EPYC, Intel Xeon).", "HSE06 single point in VASP, 4 runs (183 atoms): 1,917 to 3,871 s each on 16 vCPUs (AMD EPYC)."]}